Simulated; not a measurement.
{"formula": "Ti3Ta3Pt2", "space_group": "Pmm2", "property": "orbital make-up of the electronic states", "method": {"name": "r²SCAN, with Löwdin's projections of the states", "program": "our DFT code", "known_error": "In our tests on 61 crystals, our DFT code and VASP agreed within 0.05 eV on a centre and 1 point on a share nine times in ten, but another choice of orbitals often changes a share by 10 to 60% of itself, and typically moves a centre by 0.1 eV, or by 0.3 for an early metal's d and 0.7 for a metal's p."}, "notes": ["Our DFT code projects the states on free atoms' orbitals, made orthogonal by Löwdin's method, and our own script averages over energy, so counts and shares are approximate.", "A shell's centre is the mean energy of the middle 80% of its filled states, over all its element's atoms, and its marks are the means around their 10% and 90% points. Its count includes its share of the bonds, so a formally empty shell has one too.", "Energies are from the Fermi level, and states are counted down to −12 eV, or −17 for Ti 3d and Ta 5d. A shell may have gaps between its marks, so its centre is a mean and needn't be a level. Weight in a distant band can pull a mark far out, and the centre too.", "Densities of states are of both spins, and are converged to about 5%, except beside narrow peaks and in dips. Those at the Fermi level are averaged over about 0.1 eV, so beside a steep edge they take in its tail.", "The rest of the states lies in shells that aren't named, such as most elements' outer s, or in no orbital, as between the atoms. Most metals' empty p shells aren't projected on, so their neighbours' counts and shares take in part of that weight.", "These states are calculated without spin–orbit coupling, which would split Pt 5d and Ta 5d."], "caution": "The crystal's structure or ground state is in some doubt; see the notes after the results.", "values": {"filled_shells": {"Ti 3d": {"electrons_per_atom": 2.9, "centre_eV": -1.51, "lower_mark_eV": -4.6, "upper_mark_eV": -0.3}, "Ta 5d": {"electrons_per_atom": 4.1, "centre_eV": -2.26, "lower_mark_eV": -5.1, "upper_mark_eV": -0.6}, "Pt 5d": {"electrons_per_atom": 8.7, "centre_eV": -4.39, "lower_mark_eV": -5.2, "upper_mark_eV": -2.6}}, "states_at_the_fermi_level_per_eV_per_atom": 0.45, "mean_states_per_eV_per_atom_in_ranges_from_the_fermi_level": {"−1.5 to 0 eV": 1.1, "−0.3 to 0 eV": 0.69, "0 to 0.3 eV": 0.45, "0 to 1.5 eV": 0.94}, "shares_at_the_fermi_level_percent": {"Ti 3d": 43, "Ta 5d": 34, "Pt 5d": 9, "the rest": 14}, "states_at_the_fermi_level_per_eV_per_atom_of_its_element": {"Ti 3d": 0.52, "Ta 5d": 0.41, "Pt 5d": 0.15}}, "structure": {"cell": {"a": 5.064, "b": 5.136, "c": 5.079}, "sites": [["Ti", "1a", 0, 0, 0], ["Ti", "2f", 0.2497, 0.5, 0.247], ["Ta", "1a", 0, 0, 0.5021], ["Ta", "2h", 0.5, 0.2495, 0.7519], ["Pt", "1b", 0, 0.5, 0.7485], ["Pt", "1c", 0.5, 0, 0.2485]], "relaxed_in": "r²SCAN", "starting_structure": "a calculated one from the Open Quantum Materials Database"}, "ground_state": {"method": "r²SCAN", "program": "our DFT code", "energy_above_hull_meV_per_atom": 0, "magnetic_order": "antiferromagnetic", "kind_of_order_is_decided_in_this_method": false}, "notes_on_the_results": {"notes": ["Within 1.5 eV of the Fermi level the density of states, per eV and atom and averaged over about 0.1 eV, is highest (1.57) at +0.75 eV. It stays above half of that from +0.48 to +1.48 eV. Within 1.5 eV of the Fermi level it is lowest (0.40) at +0.10 eV.", "The remaining notes are on the crystal's structure and ground state.", "The magnetic order is undecided, since the lowest states are too close to rank with confidence. Only some starts reach its moments, and DFT often gives such a metal moments that the real one lacks, so this one's may not be real."]}, "run_times": {"this_property": ["Our DFT code, r²SCAN single point with density of states (16 atoms, 175 k-points, 1,053-point k-mesh for the density of states, spin-polarised): 1.9 min on 16 vCPUs (AMD EPYC)."]}}